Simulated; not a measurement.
{"formula": "Nb2V4Sn3C3", "space_group": "C2/c", "property": "electric field gradients and quadrupole couplings", "method": {"name": "r²SCAN", "program": "dft", "known_error": "In our tests on 74 crystals, none a known magnet or with a U, 83 quadrupole couplings lay typically 10% from the measured ones, but small ones can be far off, and in four salts with nearly degenerate d orbitals Fe's Mössbauer splittings were mostly 1.6 to 3 times too large."}, "notes": ["The gradients are for atoms at rest. Vzz is the tensor's principal value of largest size. A coupling is the size of eQVzz/h, for the isotope's tabulated quadrupole moment Q (Stone, IAEA, INDC(NDS)-0833, 2021). A site's number counts its element's sites in the structure's order.", "Spin–orbit coupling is left out, which can move the gradients at and beside Sn. In our tests it moved some heavy elements' by next to nothing, and Bi's in Bi₂Se₃ by over half.", "The gradients are those of the magnetic state, whose order, uneven filling of the orbitals or slight distortion can give a site a gradient or an asymmetry that the structure's symmetry forbids. Where it makes a site's atoms differ, the largest is given. An NQR line leaves out the hyperfine field of that order, which would split it.", "The remaining notes are on the crystal's structure and ground state.", "r²SCAN puts grey tin, the reference for Sn, about 0.1 eV per atom too far below white tin, the metal (against the real difference in Mehl et al., arXiv:2010.07168). So a metal's formation energy can be about 0.1 eV too high for each Sn atom, as our fit to measured intermetallics also finds, with a wide scatter. That changes its energy above the hull only where elemental Sn is a competing phase.", "r²SCAN can give a metal moments that are too large, or that the real one lacks, and can choose the wrong order."], "structure": {"cell": {"a": 9.481, "b": 5.468, "c": 13.666, "beta": 103.36}, "sites": [["Nb", "8f", 0.0545, 0.0829, 0.9148], ["V", "8f", 0.1088, 0.4165, 0.0766], ["V", "8f", 0.2246, 0.4165, 0.4235], ["Sn", "4e", 0, 0.5624, 0.25], ["Sn", "8f", 0.1772, 0.0936, 0.2502], ["C", "4c", 0.25, 0.25, 0], ["C", "8f", 0.0854, 0.2568, 0.5]], "relaxed_in": "r²SCAN", "starting_structure": "a calculated one from the Open Quantum Materials Database"}, "values": {"sites": {"Nb": {"Vzz_1e21_V_per_m2": 2.1, "asymmetry": 0.12, "Vzz_axis": "at 63° to its shortest bond (to C)", "isotope": "93Nb", "quadrupole_coupling_size_MHz": 16.3, "highest_NQR_line_MHz": 2.71}, "V1": {"Vzz_1e21_V_per_m2": -0.55, "asymmetry": 0.37, "isotope": "51V", "quadrupole_coupling_size_MHz": 0.686, "highest_NQR_line_MHz": 0.145}, "V2": {"Vzz_1e21_V_per_m2": -0.55, "asymmetry": 0.27, "isotope": "51V", "quadrupole_coupling_size_MHz": 0.695, "highest_NQR_line_MHz": 0.148}, "Sn1": {"Vzz_1e21_V_per_m2": -26.4, "asymmetry": 0.07}, "Sn2": {"Vzz_1e21_V_per_m2": -26.0, "asymmetry": 0.07}, "C1": {"Vzz_1e21_V_per_m2": 0.27, "asymmetry": 0.56}, "C2": {"Vzz_1e21_V_per_m2": 0.2, "asymmetry": 0.66}}}, "ground_state": {"method": "r²SCAN", "program": "dft", "energy_above_hull_meV_per_atom": 45, "magnetic_order": "antiferromagnetic"}, "notes_on_the_results": {"notes": ["Among the atoms of Nb, Vzz lies along 2 different directions.", "By Löwdin's projections, Nb's d orbitals hold 4.24 electrons, and dxy + dx²−y² − (dxz + dyz)/2 − dz² is −0.03, with z along the axis of Vzz. These counts move charge from anions to cations, so they compare only between sites with like neighbours, and to about 0.03 electron. A positive imbalance makes Vzz more positive, but uneven p orbitals, which aren't counted, often outweigh it.", "At V1, V2, Sn1, Sn2, C1 and C2, a coarser mesh of k-points may change the gradient by up to a quarter, or by 0.04 × 10²¹ V/m² where it is small."]}, "run_times": {"this_property": ["r²SCAN single point with electric field gradients, 2 runs (24 atoms, spin-polarised): 5.5 min (288 k-points) and 14 min (576 k-points) on 16 vCPUs (Intel Xeon).", "r²SCAN single point (24 atoms, 288 k-points, spin-polarised): 7.8 min on 16 vCPUs (Intel Xeon).", "Together these used 7.4 vCPU-hours."]}}